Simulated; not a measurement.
{"formula": "MgRh2Sn2", "space_group": "P4/mbm", "property": "plasma frequency and Fermi velocity", "method": {"name": "r²SCAN", "program": "The DFT code and BoltzTraP2 26.3.1", "known_error": "In our tests on 28 metals, its plasma frequencies missed the measured ones by 13% in the median and were mostly too high, most of all in the magnets Fe and FeSn, at 1.7 and 2.6 times the measured."}, "notes": ["BoltzTraP2 interpolated the bands from 1900 irreducible k-points. The sums over the Fermi surface are at 300 K, without spin–orbit coupling. The plasma frequency is Drude's, unscreened. All electrons are taken to have one mean free path λ, which isn't calculated. Correlations that make electrons heavier are left out."], "values": {"plasma_frequency_eV": 3.49, "rms_fermi_velocity_1e5_m_per_s": 5.92, "resistivity_times_mean_free_path_1e-16_ohm_m2": 25.6, "lowest_plasma_frequency_eV": 3.18, "highest_plasma_frequency_eV": 4.03, "resistivity_times_mean_free_path_along_best_axis_1e-16_ohm_m2": 19.0, "resistivity_times_mean_free_path_along_worst_axis_1e-16_ohm_m2": 30.9}, "structure": {"cell": {"a": 7.231, "c": 3.44}, "sites": [["Mg", "2a", 0, 0, 0], ["Rh", "4g", 0.1445, 0.6445, 0], ["Sn", "4h", 0.3467, 0.8467, 0.5]], "relaxed_in": "r²SCAN", "starting_structure": "a calculated one from the Alexandria database"}, "ground_state": {"method": "r²SCAN", "program": "dft", "energy_above_hull_meV_per_atom": 93, "magnetic_order": "none"}, "notes_on_the_results": {"notes": ["The plasma frequency is 3.18 eV in the ab plane and 4.03 along c, with a root mean square of 3.49. On their own k-mesh, these sums have 0.24 states per eV and atom at the Fermi level.", "The resistivity times λ is 30.9 × 10⁻¹⁶ Ω m² in the ab plane and 19.0 along c, with a harmonic mean of 25.6."]}, "run_times": {"this_property": ["r²SCAN single point with band energies (10 atoms, 252 k-points, bands at 54 k-points): 8 s on 4 vCPUs (AMD EPYC).", "r²SCAN single point with band energies, 9 runs (10 atoms, 252 k-points): from 7 s (bands at 300 k-points) to 29 s (bands at 950 k-points) on 16 vCPUs, summing to 2.6 min.", "BoltzTraP2, band interpolation and Boltzmann transport, 5 runs (10 atoms, 5 bands): from 3 s (54 irreducible k-points) to 23 s (1,900 irreducible k-points) on 4 vCPUs (Intel Xeon), summing to 41 s.", "Together these used 45 vCPU-minutes."]}}